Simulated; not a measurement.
{"formula": "Li2CeCu2S4", "space_group": "C2/m", "property": "spin–orbit splittings at the band edges", "method": {"name": "r²SCAN with spin–orbit coupling", "program": "dft", "known_error": "In our tests on 11 semiconductors with no atom heavier than tellurium, r²SCAN's split-off energies were typically 5% under the measured ones (in Carrier and Wei, arXiv:cond-mat/0403409), while its gaps are usually too narrow, and its spin splittings have had only one test against measurement (Sakano et al., arXiv:1205.3005)."}, "notes": ["The bands, and so the gap, were made self-consistent with spin–orbit coupling, with no atom moved.", "The crystal has an inversion, which with time reversal keeps every level twofold, so no band's spins are split.", "Coordinates of k are in the reciprocal axes of the conventional cell.", "The remaining notes are on the crystal's structure and ground state.", "r²SCAN leaves the 4f electron of trivalent Ce at the Fermi level, which can make an insulator a metal. A partly filled 4f shell has several states in r²SCAN, and a calculation can end in one that is up to 0.1 eV per atom above the lowest.", "r²SCAN puts Cu's and Ag's filled d levels too high, so such a compound's gap is typically 0.6 to 1.1 eV too narrow, and can close."], "caution": "The crystal's structure or ground state is in some doubt; see the notes after the results.", "structure": {"cell": {"a": 13.853, "b": 3.792, "c": 7.558, "beta": 120.94}, "sites": [["Li", "4i", 0.1413, 0, 0.7191], ["Ce", "2a", 0, 0, 0], ["Cu", "4i", 0.325, 0, 0.6189], ["S", "4i", 0.228, 0, 0.257], ["S", "4i", 0.4848, 0, 0.2467]], "relaxed_in": "r²SCAN", "starting_structure": "a calculated one from the Alexandria database"}, "values": {"r²SCAN_gap_without_the_coupling_eV": 0.44, "r²SCAN_gap_with_the_coupling_eV": 0.33, "valence_top_at": "Γ", "conduction_bottom_at": "near k = (0, 0.5, 0.33)", "valence_spin_splitting_meV": 0, "valence_spin_splitting_coefficient_α_eV_Å": 0, "conduction_spin_splitting_meV": 0, "conduction_spin_splitting_coefficient_α_eV_Å": 0}, "ground_state": {"method": "r²SCAN", "program": "dft", "energy_above_hull_meV_per_atom": 41, "magnetic_order": "none"}, "notes_on_the_results": {"notes": ["Without the coupling, neither edge is a threefold level that lies clear of the other bands, so no split-off energy is given.", "The remaining notes are on the crystal's structure and ground state.", "Its Ce comes out tetravalent, with no moment, which is doubtful in a compound without N, O, F or Cl: in our tests Ce was trivalent in all 30 such compounds that had a gap and a measured structure, though most of their formulas ask for that. So the real crystal, if it exists, may have moments on Ce, and then a narrower gap or none, whatever the method's usual error."]}, "run_times": {"this_property": ["r²SCAN+SOC single point with band energies (9 atoms, 96 k-points, with a search for the band edges over many further k-points): 7 s on 16 vCPUs (AMD EPYC)."]}}